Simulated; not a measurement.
{"formula": "C20H20N6NiO10", "space_group": "P-1", "property": "refractive index and optical absorption", "method": {"name": "r²SCAN+rVV10 by independent particles, moved to HSE06's gap, without excitons, local fields, phonons or spin–orbit coupling", "program": "dft", "known_error": "We have no test on magnets, and in our tests on 54 other crystals with direct gaps over 1.2 eV, it missed the refractive index measured below the gap by 3% on average."}, "notes": ["In a magnet one shift for all transitions is crude, and those within an ion's own shell, which colour many such crystals, are missing.", "The onsets share the error of HSE06's gap. In our tests on 44 magnetic insulators of 3d metals, HSE06 missed the measured gap, mostly an edge of absorption, by 0.7 eV on average, and was usually too wide.", "Coordinates of k are in the reciprocal axes of the conventional cell.", "The remaining notes are on the crystal's structure and ground state.", "Without a U, the gap in r²SCAN+rVV10 of a compound with moments on an open d shell can be several times too narrow.", "r²SCAN+rVV10 can choose the wrong magnetic order, or give one to a crystal that really has none."], "caution": "The crystal's structure or ground state is in some doubt; see the notes after the results.", "structure": {"cell": {"a": 5.568, "b": 7.726, "c": 12.464, "alpha": 77.7, "beta": 89.61, "gamma": 89.21}, "sites": [["Ni", "1a", 0, 0, 0], ["C", "2i", 0.0596, 0.6216, 0.1247], ["C", "2i", 0.1708, 0.995, 0.2283], ["C", "2i", 0.2162, 0.8934, 0.4299], ["C", "2i", 0.2846, 0.5074, 0.8896], ["C", "2i", 0.2982, 0.3339, 0.943], ["C", "2i", 0.3093, 0.8941, 0.3256], ["C", "2i", 0.3354, 0.8088, 0.5238], ["C", "2i", 0.3545, 0.2846, 0.5919], ["C", "2i", 0.4488, 0.2767, 0.4893], ["C", "2i", 0.4777, 0.1985, 0.6848], ["O", "2i", 0.0095, 0.9167, 0.7519], ["O", "2i", 0.1323, 0.4454, 0.4031], ["O", "2i", 0.2416, 0.9827, 0.1332], ["O", "2i", 0.2895, 0.9114, 0.918], ["O", "2i", 0.3848, 0.335, 0.3021], ["N", "2i", 0.0573, 0.5327, 0.8475], ["N", "2i", 0.0817, 0.2546, 0.9337], ["N", "2i", 0.3129, 0.3587, 0.3914], ["H", "2i", 0.0106, 0.3508, 0.196], ["H", "2i", 0.0472, 0.9619, 0.4341], ["H", "2i", 0.2424, 0.6389, 0.1476], ["H", "2i", 0.1878, 0.3557, 0.5977], ["H", "2i", 0.2067, 0.9072, 0.8481], ["H", "2i", 0.2664, 0.8104, 0.6051], ["H", "2i", 0.4122, 0.6127, 0.8784], ["H", "2i", 0.4471, 0.2618, 0.9868], ["H", "2i", 0.4379, 0.9774, 0.8992], ["H", "2i", 0.407, 0.2043, 0.7652]], "relaxed_in": "r²SCAN+rVV10", "starting_structure": "a measured one from the Crystallography Open Database"}, "values": {"refractive_index_at_long_wavelengths": 1.78, "electronic_permittivity": 3.17, "refractive_index_at_589_nm": 1.84, "refractive_index_at_589_nm_by_polarisation": {"at 29° from b": 1.61, "at 42° from c": 1.88, "at 50° from c": 2.01}, "birefringence_at_long_wavelengths": 0.329, "birefringence_at_589_nm": 0.392, "abbe_number": null, "onset_of_direct_absorption_at_1_per_μm_eV": 2.77, "onset_above_band_gap_eV": 0.31, "onset_of_direct_absorption_at_10_per_μm_eV": 4.25, "direct_absorption_at_589_nm_per_μm": 0, "efficiency_of_an_ideal_solar_cell_0.5_μm_thick_by_direct_absorption_percent": 8.2}, "ground_state": {"method": "r²SCAN+rVV10", "program": "dft", "energy_above_hull_meV_per_atom": 292, "magnetic_order": "ferromagnetic", "kind_of_order_is_decided_in_this_method": false}, "notes_on_the_results": {"notes": ["Every transition is moved up by 1.16 eV, which makes the least direct gap 2.48 eV, as in HSE06. The band gap in HSE06 is 2.46 eV, and without a phonon or the flip of a spin nothing is absorbed between the two.", "The transition across r²SCAN+rVV10's least direct gap, at a point near k = (0.39, 0.22, −0.28), is weak: its Kane energy 2|p|²/m is 0.01 eV, as a mean over polarisations. The first transition at that point whose mean Kane energy is 1 eV or more lies 2.06 eV higher.", "Some polarisation reaches 1 per μm at 2.49 eV, and at 4.33 eV all of them do, a spread of 1.85 eV. The first polarisation lies at 29° from c and the last at 28° from b, 78° apart. In between, the strongest absorption falls back to 0.74 per μm, at 3.42 eV.", "Up to 9 eV, the mean ε₂, smoothed by 0.1 eV, has 5 peaks, of which the lowest in energy and the most prominent are 0.30 at 3.1 eV, 2.8 at 4.6 eV, 1.8 at 5.7 eV and 4.9 at 6.7 eV.", "The mean index rises by 0.0683 from 656 to 486 nm, for an Abbe number of 12.3, which doesn't count, since the crystal absorbs at or near those wavelengths.", "Sunlight (AM1.5G) offers 6.7 mA/cm² above the band gap of 2.46 eV, of which a film 500 nm thick on a mirror, with no reflection at its front, absorbs 4.2. With only the radiative loss of a perfect absorber with that gap, a film's efficiency would be 8.2%.", "The remaining notes are on the crystal's structure and ground state.", "Its volume ends 6% smaller than in the measured structure from which it began. The calculation leaves out thermal and zero-point expansion.", "The magnetic order is undecided, since the lowest states are too close to rank with confidence."]}, "run_times": {"this_property": ["HSE06 single point with band energies (57 atoms, 18 k-points, bands at 8 k-points, spin-polarised): 88 s on 32 vCPUs (Intel Xeon).", "r²SCAN+rVV10 single point with independent-particle optics (57 atoms, 96 k-points, 242 bands, k·p interpolation between the k-points, spin-polarised): 2.9 min on 16 vCPUs (Intel Xeon).", "r²SCAN+rVV10 single point with independent-particle optics (57 atoms, 96 k-points, 1 k-point for the optics, 73 empty bands, spin-polarised): 3.6 min on 16 vCPUs (Intel Xeon).", "Together these used 2.5 vCPU-hours."]}}